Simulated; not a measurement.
{"formula": "ZnSb", "space_group": "Pbca", "property": "sound speeds, the Debye temperature, and rough estimates of the thermal conductivity", "method": {"name": "Christoffel's equation for sound, starting from the crystal as relaxed in r²SCAN+D4", "program": "dft", "run_in": "r²SCAN+D4", "by_quantity": ["Debye temperature, longitudinal speed of sound, transverse speed of sound: r²SCAN+D4, from the elastic constants"], "in_general": "The elastic constants, from strained cells in the ground state's own method, give the speeds and the Debye temperature. Cahill's model gives the conductivity of a glass, and Slack's formula a rough one for the crystal, with no scattering calculated and the anharmonicity guessed from Poisson's ratio. In our test on 51 measured crystals, with r²SCAN's elastic constants, Slack's was typically off by a factor of 2.6, either way. The ground state's own program gives the stresses. Our own scripts fit the elastic constants to them, and apply the published formulas."}, "values": {"longitudinal_sound_speed_of_a_polycrystal_in_km/s": 4.05, "shear_sound_speed_of_a_polycrystal_in_km/s": 2.36, "Debye_mean_of_the_sound_speeds_in_km/s": 2.61, "highest_sound_speed_in_any_direction_in_km/s": 4.27, "lowest_sound_speed_in_any_direction_in_km/s": 1.89, "acoustic_impedance_of_a_polycrystal_in_MRayl": 26.1, "Debye_temperature_from_the_elastic_constants_in_K": 269, "least_lattice_thermal_conductivity_at_300_K_by_Cahill's_model_in_W/(m_K)": 0.56, "lattice_thermal_conductivity_at_300_K_by_Slack's_formula_in_W/(m_K)": 4.1}, "structure": {"cell": {"a": 6.188, "b": 7.694, "c": 8.096}, "sites": [["Zn", "8c", 0.0372, 0.1043, 0.127], ["Sb", "8c", 0.1421, 0.5836, 0.8912]], "relaxed_in": "r²SCAN+D4", "starting_structure": "a measured one from the Crystallography Open Database"}, "notes_on_the_results": {"notes": ["Sound, from the elastic constants by the DFT code's r²SCAN+D4: in a polycrystal 4.05 km/s lengthwise and 2.36 in shear, from a bulk modulus of 57.8 GPa, a shear modulus of 36.0 GPa and a density of 6.45 g/cm³. Its acoustic impedance is 26.1 MRayl.", "The three waves' speeds in km/s are 4.01, 2.75 and 2.45 along a; 4.23, 2.45 and 1.89 along b; 4.01, 2.75 and 1.89 along c. Over all directions they range from 1.89 to 4.27.", "Debye temperature: 269 K, from a mean speed of 2.61 km/s, which is over the single crystal's directions and weights the slowest waves most.", "Cahill's model gives 0.56 W/(m K) at 300 K for the conductivity that its lattice would have as a glass, which is roughly the least that it could have.", "Slack's formula gives 4.1 W/(m K) at 300 K, for 16 atoms in the primitive cell and a Grüneisen parameter of 1.46, which is only guessed from Poisson's ratio, 0.24. No scattering of phonons was calculated.", "A scan of these strained cells with the program dftd4 found no sharp step in D4."]}, "run_times": {"this_calculation": ["r²SCAN+D4 relaxation in a fixed cell for the elastic constants, 7 runs (16 atoms, 160 k-points): from 54 s (3 steps) to 2.3 min (6 steps) on 16 vCPUs, summing to 9.5 min.", "dftd4, D4 dispersion coefficients under strain (16 atoms): 1 s on 4 vCPUs (AMD EPYC).", "Together these used 2.5 vCPU-hours."]}}